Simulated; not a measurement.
{"formula": "Y6Ga2Al", "space_group": "P-62m", "property": "magnetic ground state among collinear orders", "method": {"name": "r²SCAN", "program": "dft", "known_error": "On metals with no moment on V to Ni or in an f shell in our tests, it told rightly whether a magnet has a net moment or is an antiferromagnet in 4 of 7, gave moments to 7 of 18 that have no magnetic order, and made weak magnets' moments several times too large. Its competing phases and elements may have used any of our builds. Put on one zero, their energies agreed within 0.13 meV per atom in nine of ten, but about one magnetic run in fifty ended in another state."}, "notes": ["The moments are spins alone, and a site's is that within a sphere whose radius is about 0.4 of its atom's shortest bond.", "A label such as Y1 counts that element's sites, in the structure's order.", "The polarisation is averaged over about 0.1 eV.", "r²SCAN can give a metal moments that are too large, or that the real one lacks, and can choose the wrong order."], "caution": "Some of these results are doubtful; see the notes after them.", "values": {"magnetic_order": "ferromagnetic", "kind_of_order_is_decided_in_this_method": true, "net_moment_μB_per_formula_unit": 3.38, "magnetisation_T": 0.16, "site_moments_μB": {"Y1": 0.22, "Y2": 0.28, "Ga": -0.08, "Al": -0.08}, "spin_polarisation_at_fermi_level_percent": 65, "list_of_orders": [{"order": "parallel spins", "energy_meV_per_magnetic_atom": 0}, {"order": "spins opposed in none of the Y2–Y2 pairs at 4.35 Å, 2/3 of the Y1–Y1 pairs at 5.20 Å and all of the Y1–Y2 pairs at 7.43 Å (0.2 μB on only 1/3 of the Y)", "energy_meV_per_magnetic_atom": 24}, {"order": "spins opposed in all of the Y2–Y2 pairs at 4.35 Å (0.3 μB on only half of the Y)", "energy_meV_per_magnetic_atom": 30}]}, "structure": {"cell": {"a": 8.055, "c": 4.349}, "sites": [["Y", "3f", 0.2643, 0, 0], ["Y", "3g", 0.5938, 0, 0.5], ["Ga", "2c", "1/3", "2/3", 0], ["Al", "1b", 0, 0, 0.5]], "relaxed_in": "r²SCAN", "starting_structure": "a calculated one from the Alexandria database"}, "ground_state": {"method": "r²SCAN", "program": "dft", "energy_above_hull_meV_per_atom": 42}, "notes_on_the_results": {"notes": ["By their coarse meshes of k-points, the list's energies can be several meV off.", "The crystal lies 42 meV per atom above another structure of this formula, one from Alexandria in space group Immm.", "This is the lowest state found from seven collinear starts. The list's distances and energies, per Y, are from rougher runs with fewer k-points, on the structure relaxed from parallel spins. With the two compared states relaxed and with the full k-points, the best other state (spins opposed in none of the Y2–Y2 pairs at 4.35 Å and all of Y1–Y2 at 7.43 Å) lies 22 meV per Y higher. The list leaves out the state without moments, which lies at +67."]}}